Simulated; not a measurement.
{"formula": "NdHO", "space_group": "P4/nmm", "property": "vacancy", "of": {"defect": "H vacancy", "charge": 0}, "method": {"name": "r²SCAN supercell, relaxed in a fixed cell", "program": "our DFT code", "known_error": "In 25 pure metals the vacancy's energy was 0.3 eV from the measured one on average and up to 1.1 eV off, and five vacancies other than O's in compounds with a gap were 0.2 to 1.1 eV too low; no alloy or metallic compound was checked, and of magnetic compounds only two oxides, whose O vacancies were 0.3 and 0.9 eV too high."}, "notes": ["It is in a supercell of 96 atoms that repeats every 11.2 Å.", "The 4f electrons of Nd are held in the core, so a vacancy's electrons or holes can't change their number here. If they do in the real crystal, the vacancy takes less energy.", "In the compound the chemical potential of H is at most its element's, and wherever it is lower, the vacancy costs less by as much.", "This functional tends to spread electrons that may really be localised, with a distortion and a deep level, and no starting structure was made to localise a single one.", "Only the neutral defect was calculated, though in a crystal with a gap a charged one may cost less.", "The remaining notes are on the crystal's structure and ground state.", "A real form can lie above another if it is made at high pressure or temperature. DFT can also misrank two forms, as r²SCAN puts rutile above anatase, and hcp Co above bcc.", "Nd is calculated as trivalent, with its 4f electrons held in the core, so their moment and levels are left out. Its PAW file is pslibrary's, regenerated with an added f projector that was set by agreement with VASP.", "The gap in r²SCAN is usually too narrow, but the 4f levels that are left out, above all Pr's and Tb's, can really lie inside a wide gap, and make the real one narrower still."], "caution": "Some of these results are doubtful; see the notes after them.", "structure": {"origin_choice": 2, "cell": {"a": 7.894, "c": 5.575}, "sites": [["Nd", "2a", 0.75, 0.25, 0], ["Nd", "2c", 0.25, 0.25, 0.0538], ["Nd", "4e", 0, 0, 0.5], ["O", "8i", 0.25, 0.5147, 0.2561], ["H", "8i", 0.25, 0.0206, 0.7529]], "relaxed_in": "r²SCAN", "starting_structure": "a calculated one from the Materials Project"}, "values": {"formation_energy_with_its_atom_put_in_its_element_eV": 1.26, "the_same_with_no_atom_moved_eV": 1.67, "element_as": "H₂ molecules", "change_of_net_moment_without_4f_moments_muB": null}, "ground_state": {"method": "r²SCAN", "program": "our DFT code", "energy_above_hull_meV_per_atom": 25, "magnetic_order_without_4f_moments": "none"}, "notes_on_the_results": {"notes": ["Relaxing moves the nearest atoms: 4 Nd by 0.13 Å outwards on average; 2 H by 0.26 Å inwards; 4 O by 0.08 Å inwards on average.", "It has no moment in this cell, where both spins share an odd number of electrons equally, though a lone vacancy would have at least one unpaired. The crystal's gap in r²SCAN is 2.35 eV, and the vacancy leaves 1.0 electrons in the conduction band or near it. Electrons or holes crowd the band of so small a cell, and an estimate of that, 0.30 eV, has been taken off the energy. Even so, the vacancy's energy can lie 0.5 eV from a lone one's.", "A learned potential (PET-OMat) gave DFT its first guess, and found no other low minimum by pushing the atoms around this vacancy.", "The remaining notes are on the crystal's structure and ground state.", "The crystal lies 25 meV per atom above another structure of this formula, one from our own calculations in space group P-62m."]}, "run_times": {"this_property": ["The learned potential PET-OMat, relaxations of a supercell with a vacancy (95 atoms, 1 defect position): 42 s on 16 vCPUs (AMD EPYC).", "Our DFT code, r²SCAN relaxation in a fixed cell, 2 runs (9 k-points, 4 steps): 36 s (96 atoms) and 38 s (95 atoms) on 16 vCPUs (Intel Xeon).", "Our DFT code, r²SCAN single point, 4 runs (95 atoms): from 39 s (9 k-points) to 91 s (9 k-points, spin-polarised) on 16 vCPUs (Intel Xeon), summing to 4.4 min.", "Our DFT code, r²SCAN single point, 2 runs (24 atoms): 14 s (36 k-points) and 19 s (64 k-points) on 4 vCPUs (Intel Xeon).", "Together these used 1.7 vCPU-hours.", "Its runs, timed or not, include those on the perfect crystal, but not any shared ones behind its element's energy."]}}